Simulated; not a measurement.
{"step": "Mo(CH2CHCHCH2)3* → Mo(CH2CHCHCH2)2(CH2CHCHCH)* + H*", "covered_by": "O*, 20 in the cell, or 11.4 a nm²", "face": "Mo(110)", "about": "Part of a network of reactions for the thermal atomic layer deposition of Mo on itself. The slab was cut from the crystal at rev-vdW-DF2's lattice (a = 3.149 Å), and is 6.7 Å thick, with its lowest 50% of atoms held. In rev-vdW-DF2's tests of this slab with Cl, CO and an adatom, a finer k-mesh than the energies' moved an energy of adsorption by up to 0.03 eV (1.5%), a wider cell (where the site was the same) by 0.02 eV (0.8%), and more held layers by 0.02 eV (0.9%), where the percentages are of those energies' mean size. ", "method": "Plane-wave PAW DFT in our DFT code. rev-vdW-DF2 made the structures and vibrations, from starts that learned potentials proposed, and r²SCAN+rVV10, optB88-vdW and RPBE are single points on those structures. optB88-vdW is close kin to rev-vdW-DF2, so their agreement shows little. RPBE has no dispersion, so it binds large fragments too weakly, to the slab and to each other. A star marks what is adsorbed. Energies are electronic, with no zero-point energy unless they say so. PET-MAD ran with D3 dispersion. The slab is Mo100, with its lowest 50 atoms held, in a cell of 1.75 nm² by 27.5 Å, with a dipole correction. Its k-mesh is 2×2 shifted for structures and 3×3 for energies, which are extrapolated from a Gaussian smearing of 0.2 eV. Each energy had a search for lower electronic states. rev-vdW-DF2's also tested for a magnet, and the other methods have spin only where it found one. In a bond or a structure the slab's atoms are marked (s) and the layer's (l), and z is from the slab's highest atom under the layer alone. Atoms count as bonded within 1.22 times the sum of their covalent radii plus 0.1 Å, and hollows of different stacking aren't told apart. Wavenumbers are with the slab held still, so by the reduced mass the stretch of a bond to one of its atoms is too low, by up to about half where that atom is much the lighter. The layer is held still too, so the stretch of a heavy atom's bond to one of its light atoms can be several times too low. The layer's copies are spectators, and whatever the equation names is added to them. Every structure has that same count, which stay whole on the slab but are arranged anew, and its energy is taken against the layer alone, as its own search arranged it, which needn't be the lowest way. What is added can squeeze the spectators into the rest of a small cell, which can cost more than on a wide face at this coverage. Only a metal atom that is added, bare or in a complex, may bond to spectators, and not if one of its ligands is their like. Any other bond to one counts as another species, and so as another step. Whether such a layer would form, or last at a process's temperature, isn't tested here. Each reactant and product is at its lowest found, in a cell of its own with the whole layer. But Mo(CH2CHCHCH2)3* was sought by landing the free molecule, so a lower form may lie behind a barrier. A path may pass through such a form, and the values still count from the given one.", "the_layer_alone_in_rev-vdW-DF2": {"copies_by_their_bonds": {"O to 3 Mo": 16, "O to 4 Mo": 4}}, "search": "The learned potential PET-MAD began 18 scans and 40 guesses with the bonds half made, tried tops in 160 further arrangements of the spectators, and refined the lowest. A further search put DFT's top on the clean face among the spectators. Another search began from a low pose of Mo(CH2CHCHCH2)3* that DFT had relaxed. DFT tried only the lowest few paths, and a lower one may exist. Moves between sites, of the spectators too, are taken to be faster than the step.", "known_errors": ["Against 15 barriers of small molecules on Ru, Rh, Ir and NiAl, derived from measurements (three are those of functionals that match molecular beams, one of them RPBE), the mean absolute error was 0.41 eV (46% of the mean size) in rev-vdW-DF2, 0.50 (55%) in r²SCAN+rVV10, 0.35 (39%) in optB88-vdW and 0.16 (18%) in RPBE. On average rev-vdW-DF2 put the 7 from the gas 0.56 eV (77%) too low, the 5 splittings on the surface 0.29 eV (31%) too low and the 3 recombinations 0.28 eV (22%) too high. In rev-vdW-DF2, 29 differences between them of over 0.2 eV (0.87 on average) were 58% off, and 86% had the right sign. So rev-vdW-DF2 missed our pass mark (0.2 eV and 25%, with differences under 50% off and 85% right in sign). RPBE met it. Trends between faces are barely tested. No measured case had a halogen, a precursor or a large ligand, or was on Mo or a silicide.", "In all 26 whole reactions that were checked against tabulated enthalpies (of metal halides, carbonyls and RuO₄), all four methods put the way from the gaseous precursor to the film too far uphill, by a mean 1.6 to 1.9 eV a molecule (47% to 57% of the mean size). Their spread doesn't show this error, and how it's shared among the steps is unknown.", "That check is of clean faces. Among spectators only two values were checked, water's binding among O on Ru and CO's barrier to burning among O on Rh (with 0.44 of a layer, against the measured 0.5), and the mean absolute error was 0.18 eV (20% of the mean size) in rev-vdW-DF2, 0.33 (37%) in r²SCAN+rVV10, 0.18 (21%) in optB88-vdW and 0.27 (30%) in RPBE. These are too few for a pass.", "A lower arrangement may exist. A fragment that is no step's reactant has seldom had such a start.", "Of 161 random states and tops on covered faces, a search twice as long from another seed found one lower by over 0.1 eV for 29 (18%), by 1.12 eV at most, and only a higher one for 25. It found one for 1 of the 2 that had none.", "In 14 random cases with no spin in the narrower cells, VASP's r²SCAN+rVV10 gave the saddles' heights over their two ends within 0.008 eV of this program's on average (1.0% of their mean size), and 0.04 eV at worst."], "outcome": "The top is a saddle that was converged on DFT's forces, with a negative curvature along its mode. DFT relaxations from its two sides gave the structures before and after it. Those could stop at 0.05 eV/Å, so either may be a shelf and no true minimum.", "top_above_the_reactants_eV": {"covered": {"rev-vdW-DF2": 0.67, "r²SCAN+rVV10": 0.71, "optB88-vdW": 0.75, "RPBE": 0.89, "range": "0.22 eV, 29% of their mean size (0.08 eV without RPBE)"}}, "top_above_the_free_molecule_eV": {"covered": {"rev-vdW-DF2": -1.35, "r²SCAN+rVV10": -1.75, "optB88-vdW": -1.32, "RPBE": 0.74, "range": "2.49 eV, 193% of their mean size (0.43 eV without RPBE)", "signs": "differ, but only by RPBE's"}}, "rates": {"about": "By transition-state theory, at kT/h over the highest in free energy of the top and the two sides, with no tunnelling, diffusion or count of equivalent paths. Where two fragments meet, a constant is per site, and is to be multiplied by both coverages. The adsorbate's atoms vibrate harmonically on a rigid slab, with imaginary modes and those under 50 cm⁻¹ raised to that, which understates the entropy of what is loosely bound. They leave out the layer's own vibrations and the entropy of its arrangements. The products apart have no energy here, so no rise to them is counted.", "°C": [200, 300, 400], "forward": {"rev-vdW-DF2_zero_point_change_to_the_top_eV": -0.18, "rev-vdW-DF2_prefactor_over_the_top_at_300_°C_per_s": "8.7e+12", "log10_rate_constant_per_s": {"rev-vdW-DF2": [7.6, 8.6, 9.3], "r²SCAN+rVV10": [7.2, 8.2, 9.0], "optB88-vdW": [6.8, 7.9, 8.7], "RPBE": [5.3, 6.7, 7.7], "range": [2.3, 1.9, 1.6], "range_without_RPBE": [0.8, 0.7, 0.6]}}, "from_the_gas": {"about": "Of an ideal gas that is trapped at every collision, and then either leaves or takes this step, on 15 sites a nm². It assumes a free way to where the path begins, which may be a ready hole in the layer, so the real chance may be orders of magnitude lower.", "collisions_per_site_and_s_at_10_Pa": [5000.0, 4600.0, 4200.0], "log10_chance_per_collision_if_the_way_in_is_free": {"rev-vdW-DF2": [0.0, 0.0, 0.0], "r²SCAN+rVV10": [0.0, 0.0, 0.0], "optB88-vdW": [0.0, 0.0, 0.0], "RPBE": [-11.2, -10.0, -9.1], "range": [11.2, 10.0, 9.1], "range_without_RPBE": [0.0, 0.0, 0.0]}}}, "in_rev-vdW-DF2": {"apart": {"Mo(CH2CHCHCH2)3*": "C to 2 Mo (×3); C to 1 Mo", "H*": "H to 3 Mo"}, "along_the_path": {"before": {"eV_against_the_top_on_the_structures_mesh": -0.68, "parting_C22–H24_Å": 1.11, "bonded": "C to 2 Mo (×3); C to 1 Mo"}, "top": {"eV_against_the_top_on_the_structures_mesh": 0.0, "parting_C22–H24_Å": 1.51, "bonded": "C to 2 Mo (×3); H to 1 Mo; C to 1 Mo"}, "after": {"eV_against_the_top_on_the_structures_mesh": -0.9, "parting_C22–H24_Å": 2.54, "bonded": "C to 2 Mo (×3); H to 3 Mo; C to 1 Mo"}}, "at_the_top": {"bonds_to_the_slab_Å": {"C22–Mo(s)": [2.24, 2.37], "H24–Mo(s)": [1.83], "C25–Mo(s)": [2.35], "C27–Mo(s)": [2.44, 2.45], "C29–Mo(s)": [2.29, 2.52]}, "own_bonds_Å": {"Mo1–C2": 2.25, "Mo1–C5": 2.38, "C2–C5": 1.41, "Mo1–C7": 2.33, "C5–C7": 1.41, "Mo1–C9": 2.21, "C7–C9": 1.43, "Mo1–C12": 2.24, "Mo1–C15": 2.35, "C12–C15": 1.42, "Mo1–C17": 2.35, "C15–C17": 1.41, "Mo1–C19": 2.23, "C17–C19": 1.42, "Mo1–C22": 2.23, "Mo1–C25": 2.25, "C22–C25": 1.5, "C25–C27": 1.49, "C27–C29": 1.47}, "bader_charge_e": -0.38, "bader_charges_e": {"Mo1": 1.44, "C2": -0.2, "C5": -0.09, "C7": -0.11, "C9": -0.2, "C12": -0.2, "C15": -0.1, "C17": -0.1, "C19": -0.2, "C22": -0.58, "C25": -0.29, "C27": -0.23, "C29": -0.32}, "work_function_eV": {"the_layer_alone": 6.07, "with_it": 4.65}, "wavenumbers_cm-1": "1204i 40 44 49 65 102 109 123 178 202 219 225 231 261 304 311 326 336 360 376 387 416 419 443 449 475 487 488 518 607 623 661 689 710 717 734 759 781 824 861 883 885 896 905 912 922 925 935 943 977 988 1011 1019 1026 1043 1049 1055 1063 1099 1126 1163 1172 1218 1222 1251 1313 1364 1368 1379 1428 1438 1458 1464 1479 1484 1579 2868 2882 2914 2975 2978 2983 2990 3050 3051 3057 3066 3075 3095 3096 3103 3105 3116", "to_the_nearest_spectators_Å": ["H31–O(l) 2.35", "H6–O(l) 2.39", "H16–O(l) 2.42"], "structure_Å": "Mo1 0.00 0.00 4.01; C2 -1.17 -1.79 4.72; H3 -2.18 -2.03 4.39; H4 -1.09 -1.53 5.78; C5 -0.08 -2.38 4.04; H6 -0.27 -3.01 3.18; C7 1.24 -1.95 4.27; H8 2.00 -2.32 3.56; C9 1.56 -0.97 5.25; H10 1.07 -1.02 6.23; H11 2.58 -0.60 5.29; C12 -1.99 0.89 4.50; H13 -2.93 0.51 4.08; H14 -1.95 0.85 5.60; C15 -1.33 1.92 3.80; H16 -1.74 2.31 2.87; C17 -0.03 2.34 4.16; H18 0.49 3.03 3.48; C19 0.66 1.73 5.24; H20 1.71 2.00 5.40; H21 0.13 1.50 6.17; C22 0.00 -0.25 1.79; H23 -0.06 -1.33 2.00; H24 -0.88 0.93 1.41; C25 1.27 0.44 2.20; H26 1.18 1.54 2.17; C27 2.68 0.00 2.00; H28 3.00 -0.95 2.45; C29 3.68 1.07 1.97; H30 4.62 0.92 2.51; H31 3.26 2.07 2.21; Mo(s) -1.28 -0.11 -0.05; Mo(s) 1.43 -0.08 -0.09; Mo(s) 4.04 0.02 -0.03; Mo(s) 3.34 2.53 -0.06; O(l) 3.70 4.12 1.16; O(l) 0.84 -3.57 1.13; O(l) -1.75 4.02 1.15"}}, "notes": ["Mo(CH2CHCHCH2)3* is bound differently on the clean face (Mo to 4 Mo; C to 3 Mo (×5); H to 1 Mo (×6); C to 1 Mo (×5); C to 2 Mo), so the two faces' values are of unlike states."], "doubts": ["The barrier to getting through the layer from the gas has no estimate here, and may be what limits this step.", "Some of these results are doubtful; see the notes after them."], "notes_on_the_results": {"doubts": ["In rev-vdW-DF2 1 of 7 starts of Mo(CH2CHCHCH2)3* on the clean face didn't stay as they were. The lowest of those became Mo(CH2CHCHCH2)2(CH2CHCHCH)* + H*, 3.44 eV above the given state, which may be short-lived."]}, "run_times": ["a search for a fragment's layers with the learned potential PET-MAD (137 atoms): 3,365 s on 16 vCPUs (AMD EPYC).", "anneals by molecular dynamics, and relaxations with a learned potential, and not DFT (120 atoms): 127 s on one shared H100.", "relaxations with a learned potential, and not DFT (120 atoms): 2 s on one shared H100.", "rev-vdW-DF2 relaxation of a slab in our DFT code, 4 runs (120 atoms): 97 to 181 s each on 16 vCPUs (AMD EPYC).", "rev-vdW-DF2 single point on a slab in our DFT code, with a search for lower electronic states, 2 runs (120 atoms): 64 to 420 s each on 16 vCPUs (AMD EPYC).", "a search for a fragment's poses with the learned potential PET-MAD (131 atoms): 1,728 s on 16 vCPUs (Intel Xeon).", "a search for a step's saddles with the learned potential PET-MAD, 5 runs (131 to 151 atoms): 817 to 5,943 s each on 16 vCPUs (AMD EPYC, Intel Xeon).", "a search for a fragment's poses among spectators with the learned potential PET-MAD (151 atoms): 982 s on 16 vCPUs (Intel Xeon).", "rev-vdW-DF2 search for a saddle and its ends in our DFT code, with the learned potential PET-MAD choosing the steps, 3 runs (151 atoms): 1,556 to 13,360 s each on 16 vCPUs (AMD EPYC, Intel Xeon).", "a run of our DFT code that needed more memory, 2 runs (120 to 151 atoms): 266 to 409 s each on 16 vCPUs (AMD EPYC, Intel Xeon).", "rev-vdW-DF2 single point on a slab in our DFT code, with a search for lower electronic states, 2 runs (120 to 151 atoms): 310 to 654 s each on 32 vCPUs (AMD EPYC, Intel Xeon).", "r²SCAN+rVV10 single point on a slab in our DFT code, with a search for lower electronic states, 2 runs (120 to 151 atoms): 423 to 472 s each on 16 vCPUs (AMD EPYC).", "optB88-vdW single point on a slab in our DFT code, with a search for lower electronic states, 2 runs (120 to 151 atoms): 142 to 308 s each on 16 vCPUs (AMD EPYC, Intel Xeon).", "RPBE single point on a slab in our DFT code, with a search for lower electronic states, 2 runs (120 to 151 atoms): 119 to 187 s each on 16 vCPUs (AMD EPYC, Intel Xeon).", "rev-vdW-DF2 force constants of an adsorbate by finite differences in our DFT code, 6 runs (151 atoms): 1,271 to 1,755 s each on 16 vCPUs (AMD EPYC, Intel Xeon)."]}